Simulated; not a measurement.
{"formula": "La2Ni4GaSb3", "space_group": "P-4m2", "property": "optical response and colour of a metal", "method": {"name": "r²SCAN", "program": "dft", "known_error": "In our tests on 21 metals, its reflectance near 633 nm missed the measured one by 4 percentage points in the median, but by 19 to 28 in copper, TiN and AuAl₂, and in an earlier test by 38 in VN."}, "notes": ["The spectrum is that of independent particles, without local fields or spin–orbit coupling. The free electrons' damping isn't calculated, but taken as 0.1 eV. The transitions between bands are smeared by 0.1 eV, and their lifetimes, which would smooth peaks and dips, are left out.", "A reflectance is a flat surface's at normal incidence, and the colour is that of its mirror reflection in daylight. They and ε are means over polarisations. The film is free-standing and has that mean ε, and the sunlight is AM1.5G. The sphere is far smaller than the wavelength, and a value for a range is a mean over photon energy. The dip is the lowest clear local minimum from 390 to 750 nm, and its place is only rough.", "r²SCAN misplaces the f levels of La, so the transitions from or to them are unreliable.", "The lowest plasmon is taken as the first energy at which ε₁ rises through zero with an ε₂ under 2, or under 5 if that zero is sharp. The strongest peak of energy loss can lie far higher. Over 8 eV ε₁ often grazes zero, so the plasmon can be many eV wide, and another zero could have counted. Its energy hasn't been tested against measurement."], "values": {"unscreened_plasma_energy_of_free_electrons_eV": 4.01, "least_unscreened_plasma_energy_over_polarisations_eV": 3.26, "polarisation_of_plasmon_and_onset": "across c", "lowest_plasmon_eV": 14.76, "interband_onset_eV": null, "reflectance_percent": {"450 nm": 39, "550 nm": 46, "633 nm": 45, "650 nm": 44}, "permittivity_at_633_nm": {"ε1": 3.8, "ε2": 15}, "dip_in_reflectance": {"wavelength_nm": 690, "reflectance_percent": 42}, "interband_ε2": {"0.5 eV": 45, "0.75 eV": 30, "1 eV": 19, "1.25 eV": 17, "1.5 eV": 15, "2 eV": 15, "3 eV": 10, "5 eV": 8.3}, "colour_CIELAB": {"L*": 73, "a*": -1, "b*": 6, "C*": 7}, "sunlight_absorbed_by_an_opaque_piece_percent": 49, "daylight_through_a_10_nm_film_percent": 32, "width_of_hyperbolic_range_eV": 0.0, "absorption_of_a_small_sphere_in_water_um2_per_um3": {"400 to 700 nm": 17, "700 to 1350 nm": 8.8}, "mean_interband_ε2_from_800_to_2500_nm": 23}, "structure": {"cell": {"a": 4.368, "c": 10.149}, "sites": [["La", "2g", 0, 0.5, 0.2477], ["Ni", "1a", 0, 0, 0], ["Ni", "1b", 0.5, 0.5, 0], ["Ni", "2g", 0, 0.5, 0.6204], ["Ga", "1c", 0.5, 0.5, 0.5], ["Sb", "1d", 0, 0, 0.5], ["Sb", "2g", 0, 0.5, 0.8705]], "relaxed_in": "r²SCAN", "starting_structure": "a calculated one from the Alexandria database"}, "ground_state": {"method": "r²SCAN", "program": "dft", "energy_above_hull_meV_per_atom": 26, "magnetic_order": "none"}, "notes_on_the_results": {"notes": ["The free electrons' plasma energy is 4.01 eV (4.3 across c and 3.3 along c). The plasmon is given for light polarised across c, where the crystal conducts best. That polarisation's ε₁ first rises through zero at 1.62 eV, but with an ε₂ of 15 that is too damped to count as a plasmon. The lowest zero that is sharp, or has little loss, is the plasmon at 14.76 eV.", "Up to 8 eV, the mean ε₂ of the transitions between bands has local peaks of 12 at 4.0 eV and 11 at 5.5 eV. For light polarised across c, the ε₂ of the transitions between bands is already over 1 at 0.3 eV, the lowest energy that is looked at, so no onset is given. A clear window, in which it stays under 1 just above the plasmon, is looked for only where the plasmon lies under 5 eV.", "At 633 nm, depending on the polarisation, it reflects 48% across c and 39% along c, a contrast of 9 points.", "Between 0.5 and 5 eV, a small sphere of it in water absorbs with its most prominent peak at 1.67 eV, where its cross-section for each volume is 13 μm² per μm³ and ε is 0.73 + 8.9i. By 5 eV that cross-section has risen further, to 50. The sphere's plasmon needs ε₁ near −3.5 and a small ε₂.", "From 4.44 eV to 4.93 eV, ε₁ is negative for one polarisation and positive for another, and that is the widest of several such stretches. But to count as hyperbolic it has to be larger in size than ε₂ in both, and no such range is 0.05 eV wide. Within that stretch it comes nearest at 4.60 eV, where ε is −0.54 + 9.7i across c and 1.0 + 7.9i along c."]}, "run_times": {"this_property": ["r²SCAN single point with independent-particle optics (10 atoms, 294 k-points, 147-point k-mesh for the optics, 179 bands, k·p interpolation between the k-points): 2.3 min on 4 vCPUs (AMD EPYC)."]}}